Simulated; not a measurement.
{"formula": "TaMo2O8", "space_group": "Cm", "property": "surface energy and band edges", "of": {"face": "(2 0 1)", "terminations": ["half a plane of O, with O at 0.34 Å and O at 1.13 Å beneath it as cut", "half a plane of O, with O at 0.37 Å and 2 O at 1.57 Å beneath it as cut"]}, "method": {"name": "r²SCAN+U (U = 2.7 eV on Mo) on a slab", "program": "dft"}, "notes": ["The cut leaves half of one plane on each side, and a face that ends in a whole plane can have very different values.", "The cut breaks 3.0 Mo–O (1.94 to 2.17 Å) and 3.0 Ta–O (1.84 to 2.13 Å) bonds per nm², for the two new faces together.", "The slab's two sides differ, so its energy and stress are their means, and any pair of numbers is in the order of the terminations.", "In the slab's middle, the orbitals that have a U started from the crystal's own filling. Near its faces they went on from a thinner slab's, which had started from that too. The free atoms were slightly shaken. The outer ions' other fillings weren't searched, and one may lie lower.", "The slab is bare and stoichiometric. A learned potential (PET-OMat) chose its cut and starting positions, from which r²SCAN+U relaxed it, with its middle held.", "The values leave out spin–orbit coupling.", "The remaining notes are on the crystal's structure and ground state.", "The gap in r²SCAN+U may be too narrow, but a U on Mo or W can also open a gap in a crystal that is really a metal.", "r²SCAN+U can choose the wrong magnetic order, or give one to a crystal that really has none.", "A U can give moments to a compound with one d electron that really has none, as it does the metal SrVO₃, and VO₂, whose ions really pair."], "caution": "Some of these results are doubtful; see the notes after them.", "structure": {"cell": {"a": 9.423, "b": 5.896, "c": 6.397, "beta": 96.24}, "sites": [["Ta", "2a", 0, 0, 0], ["Mo", "2a", 0.3617, 0, 0.3067], ["Mo", "2a", 0.6281, 0, 0.7107], ["O", "2a", 0.175, 0, 0.2404], ["O", "2a", 0.4055, 0, 0.5822], ["O", "2a", 0.6746, 0, 0.463], ["O", "2a", 0.8196, 0, 0.8572], ["O", "4b", 0.0837, 0.2287, 0.8494], ["O", "4b", 0.4309, 0.2476, 0.1986]], "relaxed_in": "r²SCAN+U (U = 2.7 eV on Mo)", "starting_structure": "a calculated one from the Alexandria database", "slab": {"atoms": 110, "thickness_A": 17.9, "surface_cell": {"a": 5.9, "b": 16.69, "gamma": 90.0}}}, "values": {"mean_surface_energy_J_per_m2": null, "ionisation_energy_eV": null, "electron_affinity_eV": null}, "ground_state": {"method": "r²SCAN+U", "program": "dft", "energy_above_hull_meV_per_atom": 44, "magnetic_order": "antiferromagnetic"}, "notes_on_the_results": {"notes": ["Those differ slightly, which adds to the error of any difference between the runs, and can by itself fail a check.", "The slab, or the cell that it's set against, may not have kept the crystal's state of spins and orbitals, since the slab has under a quarter of that cell's gap. So its figures are unreliable, and none is given as a value."], "on_the_method": {"known_error": "None applies, since it gives no value."}}, "run_times": {"this_property": ["The learned potential PET-OMat, first guess at the structure, which DFT may not use (22 atoms): 15 s on 4 vCPUs (AMD EPYC).", "The learned potential PET-OMat, screening and relaxations of candidate slabs, 4 runs: from 2.2 min (at most 96 atoms, 1 face) to 6.9 min (at most 96 atoms, 12 faces) on 16 vCPUs (Intel Xeon), summing to 16 min.", "r²SCAN+U single point (66 atoms, 12 k-points, spin-polarised, cell with vacuum): 8.5 min on 16 vCPUs (AMD EPYC).", "r²SCAN+U single point (110 atoms, 8 k-points, spin-polarised, cell with vacuum): 9.8 min on 32 vCPUs (AMD EPYC).", "r²SCAN+U single point, 12 runs (spin-polarised): from 13 s (22 atoms, 48 k-points) to 25 min (66 atoms, 60 k-points, cell with vacuum) on 16 vCPUs (AMD EPYC), summing to 55 min.", "r²SCAN+U single point, 3 runs (spin-polarised, cell with vacuum): from 15 min (110 atoms, 40 k-points) to 37 min (132 atoms, 25 k-points) on 32 vCPUs (AMD EPYC), summing to 70 min.", "r²SCAN+U relaxation in a fixed cell, 5 runs (spin-polarised): from 56 s (22 atoms, 56 k-points, 8 steps) to 19 min (110 atoms, 8 k-points, cell with vacuum, 17 steps) on 16 vCPUs (AMD EPYC), summing to 41 min.", "r²SCAN+U single point with band energies (110 atoms, 10 k-points, bands at 22 k-points, spin-polarised, cell with vacuum): 9.3 min on 16 vCPUs (AMD EPYC).", "r²SCAN+U single point with band energies (22 atoms, 24 k-points, bands at 1 k-point, spin-polarised): 22 s on 4 vCPUs (AMD EPYC).", "HSE06 single point with band energies, 2 runs (22 atoms, 24 k-points, bands at 4 k-points, spin-polarised): 56 to 60 s each on 16 vCPUs (AMD EPYC).", "PBEsol+U single point, 2 runs (22 atoms, 8 k-points, spin-polarised): 9 to 10 s each on 4 vCPUs (AMD EPYC).", "PBEsol+U search for the lowest filling of the orbitals (22 atoms, 8 k-points, spin-polarised, light settings): 37 s on 4 vCPUs (AMD EPYC).", "Together these used 78 vCPU-hours.", "These runs were for 4 cuts of its faces together."]}}